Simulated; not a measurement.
{"formula": "CsTbCdSe3", "space_group": "Cmcm", "property": "the gap and the moments in a hybrid functional", "method": {"name": "a hybrid functional, starting from the crystal as relaxed in r²SCAN+rVV10", "program": "dft", "settings": {"hybrid": "r2SCAN0"}, "run_in": "r²SCAN0", "as_run": ["The DFT code calculated the crystal as relaxed in r²SCAN+rVV10, with no atom moved, in r²SCAN0, which has 25% exact exchange at every range, with the rest of exchange and correlation from r²SCAN."], "in_general": "Bands and any moments are made self-consistent in the hybrid from the ground state's magnetic order, with atoms held and without spin–orbit coupling. The less a crystal screens, the more exact exchange it needs. In our tests against 125 nonmagnetic solids' measured gaps, HSE06 was mostly nearer where PBE0 gave under 5 eV, which averaged 0.5 too wide. PBE0 was nearer above. Beyond 6.5 eV both fell short. The DFT code gives the levels and the moments, and our own scripts find the band edges among them.", "caveats": ["The 4f electrons of Tb are held in the core, so these bands lack their levels, some of which may really lie inside a gap.", "Our PAW files hold the 4f electrons of Tb in the core, as those of a trivalent ion, so its 4f moments and levels are left out unless a method treats that shell by name."]}, "notes": ["The DFT code calculated the crystal as relaxed in r²SCAN+rVV10, with no atom moved, in r²SCAN0, which has 25% exact exchange at every range, with the rest of exchange and correlation from r²SCAN.", "The 4f electrons of Tb are held in the core, so these bands lack their levels, some of which may really lie inside a gap."], "values": {"band_gap_by_r²SCAN0_in_eV": 4.03}, "structure": {"cell": {"a": 4.254, "b": 15.818, "c": 11.094}, "sites": [["Cs", "4c", 0, 0.257, 0.25], ["Tb", "4a", 0, 0, 0], ["Cd", "4c", 0, 0.5427, 0.25], ["Se", "4c", 0, 0.9405, 0.25], ["Se", "8f", 0, 0.3787, 0.5449]], "relaxed_in": "r²SCAN+rVV10", "starting_structure": "a measured one from the Crystallography Open Database"}, "notes_on_the_results": {"notes": ["Band gap (r²SCAN0): 4.03 eV, indirect, from Γ to the zone-boundary point k = (0, 1, 0). The least direct gap is 4.08 eV, at Γ. r²SCAN+rVV10's own gap is 2.61 eV, and its least direct gap is 2.64 eV. Here k is in the reciprocal axes of the conventional cell."]}, "run_times": {"this_calculation": ["r²SCAN0 single point with band energies (12 atoms, 24 k-points, bands at 3 k-points): 72 s on 16 vCPUs (AMD EPYC)."]}}